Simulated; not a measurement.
{"formula": "Pt2Ge", "space_group": "P-62m", "property": "relaxed structure and ground state", "method": {"name": "r²SCAN", "program": "dft", "spin_orbit_shift_from": {"band gap": "r²SCAN+SOC", "formation energy": "r²SCAN+SOC"}, "in_general": "The crystal is relaxed with density functional theory in a plane-wave PAW code, using r²SCAN, a meta-GGA functional, with spin. DFT starts from a learned potential's guess (PET-MAD or PET-OMat) where that lies near the starting structure, and from the starting structure too where the guess goes far. A few collinear magnetic orders are tried wherever a moment survives, and the relaxation keeps the starting symmetry unless such an order lowers it. All this is at 0 K, for perfectly ordered crystals, without zero-point energy, spin–orbit coupling, a Hubbard U or long-range dispersion forces."}, "values": {"volume_Å3_per_atom": 15.48, "density_g_per_cm3": 16.55, "formation_energy_eV_per_atom": -0.359, "cohesive_energy_eV_per_atom": 5.44, "band_gap_eV": 0.0, "formation_energy_with_spin_orbit_eV_per_atom": -0.309, "band_gap_with_spin_orbit_eV": 0.0, "magnetic_order": "none"}, "structure": {"cell": {"a": 6.724, "c": 3.558}, "sites": [["Pt", "3f", 0.3782, 0, 0], ["Pt", "3g", 0.7171, 0, 0.5], ["Ge", "1a", 0, 0, 0], ["Ge", "2d", "1/3", "2/3", 0.5]], "relaxed_in": "r²SCAN", "starting_structure": "a calculated one from the Materials Project", "before_relaxation": {"space_group": "P-62m", "cell": {"a": 6.744, "c": 3.541}, "sites": [["Pt", "3f", 0.3782, 0, 0], ["Pt", "3g", 0.7169, 0, 0.5], ["Ge", "1a", 0, 0, 0], ["Ge", "2d", "1/3", "2/3", 0.5]]}}, "notes_on_the_results": {"notes": ["Relaxed Pt₂Ge: space group P-62m, 9 atoms in the primitive cell, 15.48 Å³ per atom, 16.55 g/cm³", "Neighbours: Pt1 has 5 Ge (1 at 2.54 and 4 at 2.76 Å) and 6 Pt (2 at 2.89 and 4 at 2.90 Å). Pt2 has 4 Ge (2 at 2.43 and 2 at 2.60 Å) and 6 Pt (2 at 2.89 and 4 at 2.90 Å). Ge1 has 9 Pt (3 at 2.54 and 6 at 2.60 Å) [tricapped trigonal prism]. Ge2 has 9 Pt (3 at 2.43 and 6 at 2.76 Å). The shortest Ge–Ge distance is 3.56 Å.", "Formation energy: −0.359 eV per atom, from fcc Pt (space group Fm-3m) and Ge (space group Fd-3m).", "Magnetism: no moments. No lower state came from starting with parallel spins.", "Band gap (r²SCAN): none, so it is a metal. Its electrons could fill whole bands, but these overlap the next by at least 1.41 eV. The density of states at the Fermi level, averaged over about 0.1 eV, is 0.19 per eV per atom.", "In r²SCAN it is a metal with spin–orbit coupling and without it. The coupling raises the density of states at the Fermi level by 0.01 per eV per atom, to 0.20.", "In r²SCAN the coupling raises the formation energy by 0.050 eV per atom, to −0.309."]}, "run_times": {"this_calculation": ["r²SCAN single point, 4 runs (9 atoms): from 9 s (270 k-points, light settings) to 25 s (112 k-points, spin-polarised) on 4 vCPUs, summing to 60 s.", "r²SCAN single point (9 atoms, 270 k-points, spin-polarised, light settings): 6 s on 16 vCPUs (AMD EPYC).", "r²SCAN relaxation (9 atoms, 396 k-points, 5 steps): 20 s on 4 vCPUs (Intel Xeon Platinum 8488C).", "r²SCAN single point with band energies (9 atoms, 396 k-points, bands at 148 k-points): 27 s on 4 vCPUs (AMD EPYC).", "r²SCAN single point with density of states (9 atoms, 200 k-points, 1,600-point k-mesh for the density of states): 15 s on 4 vCPUs (AMD EPYC 9R45).", "r²SCAN+SOC single point with density of states (9 atoms, 200 k-points, 1,600-point k-mesh for the density of states): 75 s on 4 vCPUs (AMD EPYC).", "Together these used 15 vCPU-minutes."]}}